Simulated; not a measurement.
{"formula": "Li7P3S11", "space_group": "P-1", "property": "spin–orbit splittings at the band edges", "method": {"name": "r²SCAN with spin–orbit coupling", "program": "dft", "known_error": "In our tests on 11 semiconductors with no atom heavier than tellurium, r²SCAN's split-off energies were typically 5% under the measured ones (in Carrier and Wei, arXiv:cond-mat/0403409), while its gaps are usually too narrow, and its spin splittings have had only one test against measurement (Sakano et al., arXiv:1205.3005)."}, "notes": ["The bands, and so the gap, were made self-consistent with spin–orbit coupling, with no atom moved.", "The crystal has an inversion, which with time reversal keeps every level twofold, so no band's spins are split.", "Coordinates of k are in the reciprocal axes of the conventional cell.", "The remaining notes are on the crystal's structure and ground state.", "The gap in r²SCAN is typically 20 to 30% too narrow, by our tests."], "caution": "The crystal's structure or ground state is in some doubt; see the notes after the results.", "values": {"r²SCAN_gap_without_the_coupling_eV": 2.99, "r²SCAN_gap_with_the_coupling_eV": 2.98, "valence_top_at": "near k = (−0.47, 0.17, 0.31)", "conduction_bottom_at": "zone-boundary point k = (0.5, 0, 0)", "valence_spin_splitting_meV": 0, "valence_spin_splitting_coefficient_α_eV_Å": 0, "conduction_spin_splitting_meV": 0, "conduction_spin_splitting_coefficient_α_eV_Å": 0}, "structure": {"cell": {"a": 6.293, "b": 12.198, "c": 12.516, "alpha": 107.63, "beta": 102.67, "gamma": 102.26}, "sites": [["Li", "2i", 0.0892, 0.2944, 0.2966], ["Li", "2i", 0.1497, 0.6068, 0.8834], ["Li", "2i", 0.2004, 0.0328, 0.7497], ["Li", "2i", 0.2586, 0.3318, 0.9048], ["Li", "2i", 0.3063, 0.8168, 0.2961], ["Li", "2i", 0.3067, 0.6767, 0.504], ["Li", "2i", 0.4067, 0.1344, 0.1171], ["P", "2i", 0.1443, 0.8331, 0.0578], ["P", "2i", 0.1775, 0.2222, 0.5489], ["P", "2i", 0.5262, 0.5277, 0.7259], ["S", "2i", 0.0843, 0.1895, 0.6827], ["S", "2i", 0.0919, 0.8228, 0.598], ["S", "2i", 0.1457, 0.6758, 0.0856], ["S", "2i", 0.2022, 0.8201, 0.9003], ["S", "2i", 0.1852, 0.5119, 0.2976], ["S", "2i", 0.1672, 0.1403, 0.9442], ["S", "2i", 0.2465, 0.4115, 0.5755], ["S", "2i", 0.3872, 0.9709, 0.1985], ["S", "2i", 0.5181, 0.6857, 0.703], ["S", "2i", 0.4661, 0.5216, 0.8759], ["S", "2i", 0.4321, 0.1574, 0.5164]], "relaxed_in": "r²SCAN", "starting_structure": "a calculated one from the Materials Project"}, "ground_state": {"method": "r²SCAN", "program": "dft", "energy_above_hull_meV_per_atom": 26, "magnetic_order": "none"}, "notes_on_the_results": {"notes": ["Without the coupling, neither edge is a threefold level that lies clear of the other bands, so no split-off energy is given.", "The remaining notes are on the crystal's structure and ground state.", "The crystal's relaxation moved far from the starting structure."]}, "run_times": {"this_property": ["r²SCAN+SOC single point with band energies (42 atoms, 12 k-points, with a search for the band edges over many further k-points): 50 s on 16 vCPUs (AMD EPYC)."]}}